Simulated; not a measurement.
{"material": "amorphous Ga₀.₈Zn₀.₂O₁.₄ on GaN", "family": "amorphous insulators on GaN and silicon carbide", "design": {"channel": "GaN", "host": "Ga", "guest": "Zn", "share": 0.2, "nitrogen": 0}, "what": "one periodic stack of amorphous Ga₀.₈Zn₀.₂O₁.₄ and GaN(0001), with two interfaces", "formula": "Ga164Zn11H18N120O86", "method": "Quenched from the melt with the learned potential PET-MAD, and partly relaxed in r²SCAN with the channel's inner planes held. The barriers use this stack's line-up, HSE06 edges for the channel, and dielectric-dependent PBE0 edges for the vibrating glass. The channel is two mirrored halves, whose backs are capped with hydrogen and face each other across a gap.", "check_against_measurements": {"summary": "Barriers for holes were compared with 18 photoemission values from three groups, mostly of simple oxides on GaN. A change of insulator within one group's values was 0.63 eV off, against 1.03 eV for predicting no change, but among the metal oxides alone it was hardly better than predicting no change. Barriers for electrons failed the same check (1.6 eV off, no better than no change), and oxynitrides, the interface's own dipole and the other properties are unchecked.", "properties": {"barrier for holes": {"bar": "missed, with an error in a change of 0.63 eV, where 0.5 was allowed and predicting no change gives 1.03", "least_change_taken_as_resolved": "0.65 eV"}}, "failed": {"barrier for electrons": "an error in a change of 1.63 eV, against a bar of 0.50 and 1.60 for predicting no change"}}, "known_limit": "Against 12 measured cases on GaN and SiC, ten of this method's conduction edges were within about 0.8 eV, as often high as low. MgO's was about 3 eV too low, and that of an oxide of Al and Ti 1.5 eV too high. So a change in the barrier for electrons between insulators was no better than predicting none.", "caveats": ["By our own rule, a cell is partly crystallised if its cations' strongest Bragg peak is over half a perfect crystal's. Glassy ones have 0.15 to 0.4 of it, and some lie between.", "The hybrid's gaps of these glasses can miss those of real films by about 2 eV either way. Silica's is 9.9 eV against a measured 8.9 (Afanas'ev and Stesmans, 2000), and MgO's barriers on GaN are 2.3 eV for holes and 0.1 for electrons, against a measured 1.2 and 2.8 (Supardan and colleagues, 2019)."], "against_photoemission": "This very pair wasn't compared. In the check's Ga₂O₃ on GaN, the insulator's conduction edge over the channel's valence edge is 0.38 eV below one group's measured value, and the barrier for holes is within 0.1 eV of one group's measured value. This design may miss by another amount.", "quench_ps": 13.8, "partly_crystallised": false, "strongest_bragg_peak_of_the_cations": 0.253, "barriers_ev": {"electrons": 0.117, "holes": 1.369}, "r2scan_gap_at_one_k_point_ev": 2.381, "largest_force_left_ev_angstrom": 0.089, "structure_from_learned_potential": {"lattice_angstrom": [[9.567, 5.524, 0.0], [-9.567, 5.524, 0.0], [0.0, 0.0, 47.98]], "sites_fractional": [["Ga", 0.0007, 0.5021, 0.5849], ["Ga", 0.1675, 0.8333, 0.5838], ["Ga", 0.9987, 0.0019, 0.5848], ["Ga", 0.1664, 0.3327, 0.5853], ["Ga", 0.3323, 0.6674, 0.5852], ["Ga", 0.3319, 0.168, 0.5832], ["Ga", 0.497, 0.4959, 0.5834], ["Ga", 0.663, 0.8292, 0.5858], ["Ga", 0.4995, 0.9992, 0.5833], ["Ga", 0.6658, 0.3362, 0.585], ["Ga", 0.8363, 0.6666, 0.5852], ["Ga", 0.8313, 0.1643, 0.5845], ["N", 0.1684, 0.668, 0.5709], ["N", 0.333, 0.0005, 0.5709], ["N", 0.1648, 0.1676, 0.5707], ["N", 0.331, 0.5006, 0.5714], ["N", 0.4993, 0.8317, 0.5711], ["N", 0.4995, 0.3326, 0.5703], ["N", 0.6673, 0.6651, 0.5723], ["N", 0.8291, 0.9946, 0.5714], ["N", 0.6662, 0.1689, 0.5717], ["N", 0.8333, 0.4994, 0.5712], ["N", 0.0004, 0.8347, 0.5718], ["N", 0.9993, 0.3331, 0.5721], ["Ga", 0.1673, 0.6668, 0.5306], ["Ga", 0.3333, 0.0001, 0.5304], ["Ga", 0.1662, 0.1669, 0.5305], ["Ga", 0.3324, 0.5, 0.5308], ["Ga", 0.5, 0.8327, 0.5307], ["Ga", 0.5003, 0.3334, 0.5302], ["Ga", 0.6671, 0.667, 0.5311], ["Ga", 0.8327, 0.9988, 0.5309], ["Ga", 0.6669, 0.1674, 0.5309], ["Ga", 0.8334, 0.4998, 0.5308], ["Ga", 1.0, 0.8335, 0.5309], ["Ga", 0.0002, 0.3334, 0.5312], ["N", 0.0, 0.5, 0.5173], ["N", 0.1667, 0.8333, 0.5173], ["N", 0.0, 0.0, 0.5173], ["N", 0.1667, 0.3333, 0.5173], ["N", 0.3333, 0.6667, 0.5173], ["N", 0.3333, 0.1667, 0.5173], ["N", 0.5, 0.5, 0.5173], ["N", 0.6667, 0.8333, 0.5173], ["N", 0.5, 0.0, 0.5173], ["N", 0.6667, 0.3333, 0.5173], ["N", 0.8333, 0.6667, 0.5173], ["N", 0.8333, 0.1667, 0.5173], ["Ga", 0.0, 0.5, 0.4765], ["Ga", 0.1667, 0.8333, 0.4765], ["Ga", 0.0, 0.0, 0.4765], ["Ga", 0.1667, 0.3333, 0.4765], ["Ga", 0.3333, 0.6667, 0.4765], ["Ga", 0.3333, 0.1667, 0.4765], ["Ga", 0.5, 0.5, 0.4765], ["Ga", 0.6667, 0.8333, 0.4765], ["Ga", 0.5, 0.0, 0.4765], ["Ga", 0.6667, 0.3333, 0.4765], ["Ga", 0.8333, 0.6667, 0.4765], ["Ga", 0.8333, 0.1667, 0.4765], ["N", 0.1667, 0.6667, 0.4632], ["N", 0.3333, 1.0, 0.4632], ["N", 0.1667, 0.1667, 0.4632], ["N", 0.3333, 0.5, 0.4632], ["N", 0.5, 0.8333, 0.4632], ["N", 0.5, 0.3333, 0.4632], ["N", 0.6667, 0.6667, 0.4632], ["N", 0.8333, 1.0, 0.4632], ["N", 0.6667, 0.1667, 0.4632], ["N", 0.8333, 0.5, 0.4632], ["N", 0.0, 0.8333, 0.4632], ["N", 1.0, 0.3333, 0.4632], ["Ga", 0.1667, 0.6667, 0.4224], ["Ga", 0.3333, 1.0, 0.4224], ["Ga", 0.1667, 0.1667, 0.4224], ["Ga", 0.3333, 0.5, 0.4224], ["Ga", 0.5, 0.8333, 0.4224], ["Ga", 0.5, 0.3333, 0.4224], ["Ga", 0.6667, 0.6667, 0.4224], ["Ga", 0.8333, 1.0, 0.4224], ["Ga", 0.6667, 0.1667, 0.4224], ["Ga", 0.8333, 0.5, 0.4224], ["Ga", 0.0, 0.8333, 0.4224], ["Ga", 1.0, 0.3333, 0.4224], ["N", 0.0, 0.5, 0.409], ["N", 0.1667, 0.8333, 0.409], ["N", 0.0, 0.0, 0.409], ["N", 0.1667, 0.3333, 0.409], ["N", 0.3333, 0.6667, 0.409], ["N", 0.3333, 0.1667, 0.409], ["N", 0.5, 0.5, 0.409], ["N", 0.6667, 0.8333, 0.409], ["N", 0.5, 0.0, 0.409], ["N", 0.6667, 0.3333, 0.409], ["N", 0.8333, 0.6667, 0.409], ["N", 0.8333, 0.1667, 0.409], ["Ga", 0.0, 0.5, 0.3683], ["Ga", 0.1667, 0.8333, 0.3683], ["Ga", 0.0, 0.0, 0.3683], ["Ga", 0.1667, 0.3333, 0.3683], ["Ga", 0.3333, 0.6667, 0.3683], ["Ga", 0.3333, 0.1667, 0.3683], ["Ga", 0.5, 0.5, 0.3683], ["Ga", 0.6667, 0.8333, 0.3683], ["Ga", 0.5, 0.0, 0.3683], ["Ga", 0.6667, 0.3333, 0.3683], ["Ga", 0.8333, 0.6667, 0.3683], ["Ga", 0.8333, 0.1667, 0.3683], ["N", 0.1667, 0.6667, 0.3549], ["N", 0.3333, 1.0, 0.3549], ["N", 0.1667, 0.1667, 0.3549], ["N", 0.3333, 0.5, 0.3549], ["N", 0.5, 0.8333, 0.3549], ["N", 0.5, 0.3333, 0.3549], ["N", 0.6667, 0.6667, 0.3549], ["N", 0.8333, 1.0, 0.3549], ["N", 0.6667, 0.1667, 0.3549], ["N", 0.8333, 0.5, 0.3549], ["N", 0.0, 0.8333, 0.3549], ["N", 1.0, 0.3333, 0.3549], ["H", 0.3333, 1.0, 0.3337], ["H", 0.1667, 0.1667, 0.3337], ["H", 0.3333, 0.5, 0.3337], ["H", 0.5, 0.8333, 0.3337], ["H", 0.6667, 0.6667, 0.3337], ["H", 0.6667, 0.1667, 0.3337], ["H", 0.8333, 0.5, 0.3337], ["H", 0.0, 0.8333, 0.3337], ["H", 1.0, 0.3333, 0.3337], ["Ga", 0.0008, 0.4989, 0.0016], ["Ga", 0.1646, 0.8317, 0.0008], ["Ga", 0.0006, 0.9991, 0.0011], ["Ga", 0.1716, 0.3316, 0.9981], ["Ga", 0.3297, 0.6635, 0.0004], ["Ga", 0.3349, 0.1652, 0.001], ["Ga", 0.4996, 0.4942, 0.9989], ["Ga", 0.6631, 0.8253, 0.9982], ["Ga", 0.5001, 0.9969, 0.0016], ["Ga", 0.6699, 0.3312, 0.9997], ["Ga", 0.829, 0.6639, 0.0005], ["Ga", 0.8361, 0.1661, 0.9995], ["N", 0.165, 0.6659, 0.0142], ["N", 0.3315, 0.9956, 0.0139], ["N", 0.1671, 0.1644, 0.0138], ["N", 0.3342, 0.4981, 0.0125], ["N", 0.4995, 0.8289, 0.0132], ["N", 0.5044, 0.332, 0.0138], ["N", 0.6631, 0.6624, 0.0136], ["N", 0.8298, 0.9957, 0.0121], ["N", 0.6699, 0.165, 0.0136], ["N", 0.8331, 0.4991, 0.0131], ["N", 0.9974, 0.8311, 0.0135], ["N", 0.0039, 0.3324, 0.0131], ["Ga", 0.1668, 0.6667, 0.0545], ["Ga", 0.3331, 0.9995, 0.0543], ["Ga", 0.167, 0.167, 0.0541], ["Ga", 0.3335, 0.4993, 0.0535], ["Ga", 0.5004, 0.8324, 0.0539], ["Ga", 0.5011, 0.3337, 0.054], ["Ga", 0.6657, 0.6661, 0.0539], ["Ga", 0.8323, 0.9993, 0.0535], ["Ga", 0.6674, 0.167, 0.0541], ["Ga", 0.8329, 0.4999, 0.0541], ["Ga", 0.9999, 0.8332, 0.0542], ["Ga", 0.0009, 0.3328, 0.0538], ["N", 0.0, 0.5, 0.0675], ["N", 0.1667, 0.8333, 0.0675], ["N", 0.0, 0.0, 0.0675], ["N", 0.1667, 0.3333, 0.0675], ["N", 0.3333, 0.6667, 0.0675], ["N", 0.3333, 0.1667, 0.0675], ["N", 0.5, 0.5, 0.0675], ["N", 0.6667, 0.8333, 0.0675], ["N", 0.5, 0.0, 0.0675], ["N", 0.6667, 0.3333, 0.0675], ["N", 0.8333, 0.6667, 0.0675], ["N", 0.8333, 0.1667, 0.0675], ["Ga", 0.0, 0.5, 0.1083], ["Ga", 0.1667, 0.8333, 0.1083], ["Ga", 0.0, 0.0, 0.1083], ["Ga", 0.1667, 0.3333, 0.1083], ["Ga", 0.3333, 0.6667, 0.1083], ["Ga", 0.3333, 0.1667, 0.1083], ["Ga", 0.5, 0.5, 0.1083], ["Ga", 0.6667, 0.8333, 0.1083], ["Ga", 0.5, 0.0, 0.1083], ["Ga", 0.6667, 0.3333, 0.1083], ["Ga", 0.8333, 0.6667, 0.1083], ["Ga", 0.8333, 0.1667, 0.1083], ["N", 0.1667, 0.6667, 0.1216], ["N", 0.3333, 1.0, 0.1216], ["N", 0.1667, 0.1667, 0.1216], ["N", 0.3333, 0.5, 0.1216], ["N", 0.5, 0.8333, 0.1216], ["N", 0.5, 0.3333, 0.1216], ["N", 0.6667, 0.6667, 0.1216], ["N", 0.8333, 1.0, 0.1216], ["N", 0.6667, 0.1667, 0.1216], ["N", 0.8333, 0.5, 0.1216], ["N", 0.0, 0.8333, 0.1216], ["N", 1.0, 0.3333, 0.1216], ["Ga", 0.1667, 0.6667, 0.1624], ["Ga", 0.3333, 1.0, 0.1624], ["Ga", 0.1667, 0.1667, 0.1624], ["Ga", 0.3333, 0.5, 0.1624], ["Ga", 0.5, 0.8333, 0.1624], ["Ga", 0.5, 0.3333, 0.1624], ["Ga", 0.6667, 0.6667, 0.1624], ["Ga", 0.8333, 1.0, 0.1624], ["Ga", 0.6667, 0.1667, 0.1624], ["Ga", 0.8333, 0.5, 0.1624], ["Ga", 0.0, 0.8333, 0.1624], ["Ga", 1.0, 0.3333, 0.1624], ["N", 0.0, 0.5, 0.1757], ["N", 0.1667, 0.8333, 0.1757], ["N", 0.0, 0.0, 0.1757], ["N", 0.1667, 0.3333, 0.1757], ["N", 0.3333, 0.6667, 0.1757], ["N", 0.3333, 0.1667, 0.1757], ["N", 0.5, 0.5, 0.1757], ["N", 0.6667, 0.8333, 0.1757], ["N", 0.5, 0.0, 0.1757], ["N", 0.6667, 0.3333, 0.1757], ["N", 0.8333, 0.6667, 0.1757], ["N", 0.8333, 0.1667, 0.1757], ["Ga", 0.0, 0.5, 0.2165], ["Ga", 0.1667, 0.8333, 0.2165], ["Ga", 0.0, 0.0, 0.2165], ["Ga", 0.1667, 0.3333, 0.2165], ["Ga", 0.3333, 0.6667, 0.2165], ["Ga", 0.3333, 0.1667, 0.2165], ["Ga", 0.5, 0.5, 0.2165], ["Ga", 0.6667, 0.8333, 0.2165], ["Ga", 0.5, 0.0, 0.2165], ["Ga", 0.6667, 0.3333, 0.2165], ["Ga", 0.8333, 0.6667, 0.2165], ["Ga", 0.8333, 0.1667, 0.2165], ["N", 0.1667, 0.6667, 0.2299], ["N", 0.3333, 1.0, 0.2299], ["N", 0.1667, 0.1667, 0.2299], ["N", 0.3333, 0.5, 0.2299], ["N", 0.5, 0.8333, 0.2299], ["N", 0.5, 0.3333, 0.2299], ["N", 0.6667, 0.6667, 0.2299], ["N", 0.8333, 1.0, 0.2299], ["N", 0.6667, 0.1667, 0.2299], ["N", 0.8333, 0.5, 0.2299], ["N", 0.0, 0.8333, 0.2299], ["N", 1.0, 0.3333, 0.2299], ["H", 0.3333, 1.0, 0.2511], ["H", 0.1667, 0.1667, 0.2511], ["H", 0.3333, 0.5, 0.2511], ["H", 0.5, 0.8333, 0.2511], ["H", 0.6667, 0.6667, 0.2511], ["H", 0.6667, 0.1667, 0.2511], ["H", 0.8333, 0.5, 0.2511], ["H", 0.0, 0.8333, 0.2511], ["H", 1.0, 0.3333, 0.2511], ["O", 0.3582, 0.3635, 0.8973], ["O", 0.1848, 0.3077, 0.9604], ["Zn", 0.8143, 0.8192, 0.6682], ["O", 0.0223, 0.1815, 0.9082], ["Ga", 0.3385, 0.843, 0.6446], ["O", 0.1745, 0.8397, 0.623], ["O", 0.8364, 0.1789, 0.8538], ["Ga", 0.3245, 0.3265, 0.6442], ["O", 0.2957, 0.9059, 0.7704], ["O", 0.5941, 0.1029, 0.817], ["O", 0.4529, 0.8322, 0.909], ["O", 0.7108, 0.1255, 0.9059], ["Ga", 0.1817, 0.2889, 0.8847], ["O", 0.997, 0.4427, 0.7634], ["O", 0.8177, 0.9959, 0.665], ["Ga", 0.8785, 0.7804, 0.7811], ["Ga", 0.7829, 0.7881, 0.8479], ["O", 0.4525, 0.529, 0.8438], ["Zn", 0.5801, 0.1812, 0.8873], ["O", 0.3788, 0.5095, 0.6687], ["Zn", 0.6303, 0.9343, 0.8931], ["Ga", 0.1614, 0.0022, 0.6417], ["Ga", 0.6471, 0.642, 0.9429], ["O", 0.9042, 0.1339, 0.7489], ["O", 0.0756, 0.258, 0.8008], ["Ga", 0.8611, 0.2802, 0.7475], ["Ga", 0.9919, 0.1961, 0.8354], ["O", 0.6901, 0.3069, 0.9608], ["Ga", 0.9631, 0.0836, 0.782], ["Ga", 0.6867, 0.0059, 0.8336], ["Zn", 0.4858, 0.8258, 0.9469], ["Ga", 0.8021, 0.9587, 0.7299], ["Ga", 0.7886, 0.4789, 0.8507], ["O", 0.3034, 0.6701, 0.7223], ["O", 0.8256, 0.4232, 0.817], ["O", 0.4988, 0.9917, 0.622], ["O", 0.3659, 0.1721, 0.964], ["O", 0.7915, 0.286, 0.7129], ["O", 0.4905, 0.8748, 0.6688], ["Ga", 0.5175, 0.4993, 0.6922], ["Ga", 0.8382, 0.3205, 0.675], ["Ga", 0.5094, 0.1508, 0.9481], ["O", 0.633, 0.9379, 0.7175], ["Ga", 0.4832, 0.6401, 0.6405], ["Ga", 0.1446, 0.0046, 0.8533], ["Ga", 0.0496, 0.8943, 0.7034], ["O", 0.74, 0.741, 0.8103], ["O", 0.2039, 0.0596, 0.7164], ["O", 0.5535, 0.4108, 0.724], ["Zn", 0.1386, 0.4772, 0.6441], ["Ga", 0.3769, 0.6439, 0.8362], ["O", 0.6255, 0.6132, 0.9061], ["Ga", 0.1691, 0.8977, 0.7972], ["Ga", 0.4127, 0.0129, 0.8317], ["O", 0.8799, 0.8768, 0.7096], ["Ga", 0.1501, 0.6617, 0.9464], ["O", 0.1797, 0.1596, 0.6648], ["O", 0.1705, 0.3315, 0.6244], ["O", 0.561, 0.6415, 0.7212], ["O", 0.2748, 0.663, 0.8647], ["O", 0.4767, 0.9962, 0.8661], ["O", 0.2895, 0.8361, 0.8195], ["O", 0.9623, 0.5832, 0.8679], ["Zn", 0.5027, 0.1643, 0.6401], ["Ga", 0.0228, 0.1663, 0.9463], ["Ga", 0.5439, 0.4788, 0.8792], ["O", 0.9453, 0.8103, 0.9111], ["O", 0.547, 0.3538, 0.8062], ["O", 0.877, 0.1928, 0.9606], ["O", 0.0163, 0.8378, 0.6655], ["O", 0.6657, 0.1544, 0.6651], ["Ga", 0.7147, 0.5042, 0.6449], ["O", 0.2008, 0.9031, 0.8771], ["Ga", 0.6154, 0.5551, 0.7495], ["O", 0.265, 0.0508, 0.8235], ["O", 0.9989, 0.5035, 0.9626], ["Zn", 0.6181, 0.2812, 0.729], ["Ga", 0.6684, 0.9901, 0.6429], ["O", 0.2815, 0.6021, 0.8018], ["Ga", 0.009, 0.6672, 0.6447], ["O", 0.5307, 0.8184, 0.819], ["O", 0.8508, 0.6564, 0.6236], ["O", 0.6464, 0.3429, 0.6236], ["Ga", 0.3542, 0.7883, 0.7882], ["Ga", 0.8882, 0.2243, 0.8911], ["Ga", 0.4878, 0.7551, 0.7279], ["O", 0.9681, 0.8471, 0.8536], ["O", 0.4954, 0.8096, 0.7649], ["O", 0.1728, 0.6826, 0.6655], ["O", 0.9384, 0.3914, 0.9095], ["O", 0.8247, 0.1339, 0.6219], ["O", 0.9998, 0.9981, 0.9616], ["Ga", 0.0919, 0.5334, 0.8819], ["Ga", 0.1897, 0.7013, 0.7027], ["O", 0.1155, 0.1544, 0.8563], ["Ga", 0.571, 0.5221, 0.8157], ["O", 0.6276, 0.3591, 0.8703], ["O", 0.4579, 0.3173, 0.672], ["O", 0.6328, 0.7914, 0.9598], ["O", 0.6642, 0.6147, 0.6666], ["Ga", 0.6126, 0.7749, 0.7877], ["O", 0.7041, 0.5923, 0.8514], ["O", 0.6985, 0.2606, 0.7645], ["O", 0.4679, 0.0971, 0.7129], ["O", 0.5114, 0.4833, 0.9607], ["O", 0.7102, 0.8929, 0.8621], ["O", 0.3079, 0.6778, 0.9625], ["O", 0.7701, 0.8618, 0.7636], ["O", 0.5275, 0.5774, 0.7809], ["O", 0.0239, 0.5313, 0.6223], ["O", 0.8473, 0.0342, 0.8136], ["O", 0.7937, 0.6093, 0.7616], ["Ga", 0.0164, 0.7574, 0.8837], ["O", 0.4723, 0.2007, 0.9156], ["O", 0.3384, 0.6738, 0.6249], ["O", 0.3235, 0.0095, 0.6627], ["O", 0.6318, 0.8102, 0.6251], ["O", 0.1517, 0.6826, 0.9085], ["O", 0.9951, 0.3109, 0.6656], ["O", 0.5082, 0.9994, 0.9634], ["O", 0.8535, 0.4952, 0.6668], ["Ga", 0.3255, 0.8321, 0.8845], ["Zn", 0.1312, 0.4407, 0.7876], ["Ga", 0.9825, 0.8317, 0.9469], ["O", 0.3297, 0.1713, 0.6215], ["O", 0.016, 0.0186, 0.6231], ["Ga", 0.5674, 0.0278, 0.6939], ["Ga", 0.3303, 0.1466, 0.6882], ["Ga", 0.8591, 0.3414, 0.9445], ["Zn", 0.296, 0.9731, 0.7356], ["Zn", 0.3893, 0.3179, 0.9363], ["O", 0.1132, 0.787, 0.7207], ["O", 0.1269, 0.8069, 0.9619], ["O", 0.0051, 0.7302, 0.797], ["O", 0.0383, 0.9666, 0.781], ["Ga", 0.9786, 0.1476, 0.6466], ["O", 0.4785, 0.4863, 0.6217], ["Ga", 0.6606, 0.2821, 0.8011], ["O", 0.0915, 0.3747, 0.8677], ["O", 0.8181, 0.6838, 0.9621], ["Zn", 0.9161, 0.5429, 0.782]]}, "structure_after_r2scan": {"lattice_angstrom": [[9.567, 5.524, 0.0], [-9.567, 5.524, 0.0], [0.0, 0.0, 47.98]], "sites_fractional": [["Ga", 0.0022, 0.5038, 0.5849], ["Ga", 0.1691, 0.8353, 0.5838], ["Ga", 0.0004, 0.0033, 0.5849], ["Ga", 0.168, 0.3344, 0.5852], ["Ga", 0.3335, 0.6692, 0.5851], ["Ga", 0.3334, 0.1696, 0.5832], ["Ga", 0.4978, 0.4974, 0.5833], ["Ga", 0.6645, 0.8307, 0.5858], ["Ga", 0.5009, 0.0006, 0.5833], ["Ga", 0.6672, 0.3379, 0.585], ["Ga", 0.8374, 0.668, 0.5852], ["Ga", 0.833, 0.1657, 0.5846], ["N", 0.1696, 0.6699, 0.5709], ["N", 0.3347, 0.0023, 0.5709], ["N", 0.1662, 0.1691, 0.5707], ["N", 0.3322, 0.5025, 0.5713], ["N", 0.5009, 0.8332, 0.5711], ["N", 0.5008, 0.3342, 0.5703], ["N", 0.6684, 0.6663, 0.5723], ["N", 0.8308, 0.9961, 0.5715], ["N", 0.6677, 0.1703, 0.5718], ["N", 0.8347, 0.501, 0.5713], ["N", 0.0016, 0.8358, 0.5718], ["N", 0.0007, 0.3345, 0.5722], ["Ga", 0.1674, 0.667, 0.5306], ["Ga", 0.3334, 0.0002, 0.5304], ["Ga", 0.1663, 0.1671, 0.5305], ["Ga", 0.3325, 0.5002, 0.5308], ["Ga", 0.5001, 0.8328, 0.5307], ["Ga", 0.5004, 0.3334, 0.5302], ["Ga", 0.6673, 0.6671, 0.5312], ["Ga", 0.8327, 0.9989, 0.5309], ["Ga", 0.667, 0.1676, 0.5309], ["Ga", 0.8334, 0.4999, 0.5308], ["Ga", 0.0, 0.8337, 0.531], ["Ga", 0.0003, 0.3336, 0.5312], ["N", 0.0, 0.5, 0.5173], ["N", 0.1667, 0.8333, 0.5173], ["N", 0.0, 0.0, 0.5173], ["N", 0.1667, 0.3333, 0.5173], ["N", 0.3333, 0.6667, 0.5173], ["N", 0.3333, 0.1667, 0.5173], ["N", 0.5, 0.5, 0.5173], ["N", 0.6667, 0.8333, 0.5173], ["N", 0.5, 0.0, 0.5173], ["N", 0.6667, 0.3333, 0.5173], ["N", 0.8333, 0.6667, 0.5173], ["N", 0.8333, 0.1667, 0.5173], ["Ga", 0.0, 0.5, 0.4765], ["Ga", 0.1667, 0.8333, 0.4765], ["Ga", 0.0, 0.0, 0.4765], ["Ga", 0.1667, 0.3333, 0.4765], ["Ga", 0.3333, 0.6667, 0.4765], ["Ga", 0.3333, 0.1667, 0.4765], ["Ga", 0.5, 0.5, 0.4765], ["Ga", 0.6667, 0.8333, 0.4765], ["Ga", 0.5, 0.0, 0.4765], ["Ga", 0.6667, 0.3333, 0.4765], ["Ga", 0.8333, 0.6667, 0.4765], ["Ga", 0.8333, 0.1667, 0.4765], ["N", 0.1667, 0.6667, 0.4632], ["N", 0.3333, 1.0, 0.4632], ["N", 0.1667, 0.1667, 0.4632], ["N", 0.3333, 0.5, 0.4632], ["N", 0.5, 0.8333, 0.4632], ["N", 0.5, 0.3333, 0.4632], ["N", 0.6667, 0.6667, 0.4632], ["N", 0.8333, 1.0, 0.4632], ["N", 0.6667, 0.1667, 0.4632], ["N", 0.8333, 0.5, 0.4632], ["N", 0.0, 0.8333, 0.4632], ["N", 1.0, 0.3333, 0.4632], ["Ga", 0.1667, 0.6667, 0.4224], ["Ga", 0.3333, 1.0, 0.4224], ["Ga", 0.1667, 0.1667, 0.4224], ["Ga", 0.3333, 0.5, 0.4224], ["Ga", 0.5, 0.8333, 0.4224], ["Ga", 0.5, 0.3333, 0.4224], ["Ga", 0.6667, 0.6667, 0.4224], ["Ga", 0.8333, 1.0, 0.4224], ["Ga", 0.6667, 0.1667, 0.4224], ["Ga", 0.8333, 0.5, 0.4224], ["Ga", 0.0, 0.8333, 0.4224], ["Ga", 1.0, 0.3333, 0.4224], ["N", 0.0, 0.5, 0.409], ["N", 0.1667, 0.8333, 0.409], ["N", 0.0, 0.0, 0.409], ["N", 0.1667, 0.3333, 0.409], ["N", 0.3333, 0.6667, 0.409], ["N", 0.3333, 0.1667, 0.409], ["N", 0.5, 0.5, 0.409], ["N", 0.6667, 0.8333, 0.409], ["N", 0.5, 0.0, 0.409], ["N", 0.6667, 0.3333, 0.409], ["N", 0.8333, 0.6667, 0.409], ["N", 0.8333, 0.1667, 0.409], ["Ga", 0.0, 0.5, 0.3683], ["Ga", 0.1667, 0.8333, 0.3683], ["Ga", 0.0, 0.0, 0.3683], ["Ga", 0.1667, 0.3333, 0.3683], ["Ga", 0.3333, 0.6667, 0.3683], ["Ga", 0.3333, 0.1667, 0.3683], ["Ga", 0.5, 0.5, 0.3683], ["Ga", 0.6667, 0.8333, 0.3683], ["Ga", 0.5, 0.0, 0.3683], ["Ga", 0.6667, 0.3333, 0.3683], ["Ga", 0.8333, 0.6667, 0.3683], ["Ga", 0.8333, 0.1667, 0.3683], ["N", 0.1667, 0.6667, 0.3549], ["N", 0.3333, 1.0, 0.3549], ["N", 0.1667, 0.1667, 0.3549], ["N", 0.3333, 0.5, 0.3549], ["N", 0.5, 0.8333, 0.3549], ["N", 0.5, 0.3333, 0.3549], ["N", 0.6667, 0.6667, 0.3549], ["N", 0.8333, 1.0, 0.3549], ["N", 0.6667, 0.1667, 0.3549], ["N", 0.8333, 0.5, 0.3549], ["N", 0.0, 0.8333, 0.3549], ["N", 1.0, 0.3333, 0.3549], ["H", 0.3333, 1.0, 0.3337], ["H", 0.1667, 0.1667, 0.3337], ["H", 0.3333, 0.5, 0.3337], ["H", 0.5, 0.8333, 0.3337], ["H", 0.6667, 0.6667, 0.3337], ["H", 0.6667, 0.1667, 0.3337], ["H", 0.8333, 0.5, 0.3337], ["H", 0.0, 0.8333, 0.3337], ["H", 1.0, 0.3333, 0.3337], ["Ga", 1.0, 0.4998, 0.0016], ["Ga", 0.1637, 0.8326, 0.0009], ["Ga", 0.0002, 0.0006, 0.0011], ["Ga", 0.1709, 0.3325, 0.9984], ["Ga", 0.3287, 0.6644, 0.0005], ["Ga", 0.3342, 0.1658, 0.001], ["Ga", 0.4992, 0.495, 0.9992], ["Ga", 0.6627, 0.8265, 0.9986], ["Ga", 0.4999, 0.9981, 0.0016], ["Ga", 0.6691, 0.332, 0.9997], ["Ga", 0.8283, 0.6649, 0.0006], ["Ga", 0.8352, 0.1671, 0.9995], ["N", 0.164, 0.6667, 0.0143], ["N", 0.3311, 0.9963, 0.0139], ["N", 0.167, 0.1654, 0.0139], ["N", 0.3338, 0.4992, 0.0125], ["N", 0.4988, 0.83, 0.0132], ["N", 0.5037, 0.3325, 0.0138], ["N", 0.6627, 0.6633, 0.0137], ["N", 0.8296, 0.9972, 0.0122], ["N", 0.6695, 0.1661, 0.0136], ["N", 0.8322, 0.5, 0.0132], ["N", 0.9967, 0.8323, 0.0136], ["N", 0.0031, 0.3332, 0.0132], ["Ga", 0.1667, 0.6669, 0.0545], ["Ga", 0.3329, 0.9995, 0.0543], ["Ga", 0.167, 0.167, 0.0542], ["Ga", 0.3334, 0.4994, 0.0535], ["Ga", 0.5003, 0.8326, 0.0539], ["Ga", 0.5011, 0.3339, 0.0541], ["Ga", 0.6656, 0.6661, 0.054], ["Ga", 0.8321, 0.9993, 0.0536], ["Ga", 0.6675, 0.167, 0.0541], ["Ga", 0.8327, 0.4999, 0.0541], ["Ga", 0.9996, 0.8332, 0.0543], ["Ga", 0.001, 0.333, 0.0538], ["N", 0.0, 0.5, 0.0675], ["N", 0.1667, 0.8333, 0.0675], ["N", 0.0, 0.0, 0.0675], ["N", 0.1667, 0.3333, 0.0675], ["N", 0.3333, 0.6667, 0.0675], ["N", 0.3333, 0.1667, 0.0675], ["N", 0.5, 0.5, 0.0675], ["N", 0.6667, 0.8333, 0.0675], ["N", 0.5, 0.0, 0.0675], ["N", 0.6667, 0.3333, 0.0675], ["N", 0.8333, 0.6667, 0.0675], ["N", 0.8333, 0.1667, 0.0675], ["Ga", 0.0, 0.5, 0.1083], ["Ga", 0.1667, 0.8333, 0.1083], ["Ga", 0.0, 0.0, 0.1083], ["Ga", 0.1667, 0.3333, 0.1083], ["Ga", 0.3333, 0.6667, 0.1083], ["Ga", 0.3333, 0.1667, 0.1083], ["Ga", 0.5, 0.5, 0.1083], ["Ga", 0.6667, 0.8333, 0.1083], ["Ga", 0.5, 0.0, 0.1083], ["Ga", 0.6667, 0.3333, 0.1083], ["Ga", 0.8333, 0.6667, 0.1083], ["Ga", 0.8333, 0.1667, 0.1083], ["N", 0.1667, 0.6667, 0.1216], ["N", 0.3333, 1.0, 0.1216], ["N", 0.1667, 0.1667, 0.1216], ["N", 0.3333, 0.5, 0.1216], ["N", 0.5, 0.8333, 0.1216], ["N", 0.5, 0.3333, 0.1216], ["N", 0.6667, 0.6667, 0.1216], ["N", 0.8333, 1.0, 0.1216], ["N", 0.6667, 0.1667, 0.1216], ["N", 0.8333, 0.5, 0.1216], ["N", 0.0, 0.8333, 0.1216], ["N", 1.0, 0.3333, 0.1216], ["Ga", 0.1667, 0.6667, 0.1624], ["Ga", 0.3333, 1.0, 0.1624], ["Ga", 0.1667, 0.1667, 0.1624], ["Ga", 0.3333, 0.5, 0.1624], ["Ga", 0.5, 0.8333, 0.1624], ["Ga", 0.5, 0.3333, 0.1624], ["Ga", 0.6667, 0.6667, 0.1624], ["Ga", 0.8333, 1.0, 0.1624], ["Ga", 0.6667, 0.1667, 0.1624], ["Ga", 0.8333, 0.5, 0.1624], ["Ga", 0.0, 0.8333, 0.1624], ["Ga", 1.0, 0.3333, 0.1624], ["N", 0.0, 0.5, 0.1757], ["N", 0.1667, 0.8333, 0.1757], ["N", 0.0, 0.0, 0.1757], ["N", 0.1667, 0.3333, 0.1757], ["N", 0.3333, 0.6667, 0.1757], ["N", 0.3333, 0.1667, 0.1757], ["N", 0.5, 0.5, 0.1757], ["N", 0.6667, 0.8333, 0.1757], ["N", 0.5, 0.0, 0.1757], ["N", 0.6667, 0.3333, 0.1757], ["N", 0.8333, 0.6667, 0.1757], ["N", 0.8333, 0.1667, 0.1757], ["Ga", 0.0, 0.5, 0.2165], ["Ga", 0.1667, 0.8333, 0.2165], ["Ga", 0.0, 0.0, 0.2165], ["Ga", 0.1667, 0.3333, 0.2165], ["Ga", 0.3333, 0.6667, 0.2165], ["Ga", 0.3333, 0.1667, 0.2165], ["Ga", 0.5, 0.5, 0.2165], ["Ga", 0.6667, 0.8333, 0.2165], ["Ga", 0.5, 0.0, 0.2165], ["Ga", 0.6667, 0.3333, 0.2165], ["Ga", 0.8333, 0.6667, 0.2165], ["Ga", 0.8333, 0.1667, 0.2165], ["N", 0.1667, 0.6667, 0.2299], ["N", 0.3333, 1.0, 0.2299], ["N", 0.1667, 0.1667, 0.2299], ["N", 0.3333, 0.5, 0.2299], ["N", 0.5, 0.8333, 0.2299], ["N", 0.5, 0.3333, 0.2299], ["N", 0.6667, 0.6667, 0.2299], ["N", 0.8333, 1.0, 0.2299], ["N", 0.6667, 0.1667, 0.2299], ["N", 0.8333, 0.5, 0.2299], ["N", 0.0, 0.8333, 0.2299], ["N", 1.0, 0.3333, 0.2299], ["H", 0.3333, 1.0, 0.2511], ["H", 0.1667, 0.1667, 0.2511], ["H", 0.3333, 0.5, 0.2511], ["H", 0.5, 0.8333, 0.2511], ["H", 0.6667, 0.6667, 0.2511], ["H", 0.6667, 0.1667, 0.2511], ["H", 0.8333, 0.5, 0.2511], ["H", 0.0, 0.8333, 0.2511], ["H", 1.0, 0.3333, 0.2511], ["O", 0.3581, 0.3679, 0.8975], ["O", 0.1834, 0.3092, 0.9607], ["Zn", 0.8167, 0.822, 0.6687], ["O", 0.0217, 0.1849, 0.9085], ["Ga", 0.3408, 0.8463, 0.6446], ["O", 0.1768, 0.8428, 0.623], ["O", 0.8371, 0.1838, 0.8541], ["Ga", 0.3267, 0.3294, 0.6442], ["O", 0.2946, 0.9089, 0.7707], ["O", 0.5952, 0.1074, 0.8174], ["O", 0.4517, 0.8341, 0.9093], ["O", 0.7102, 0.1283, 0.9064], ["Ga", 0.1817, 0.2926, 0.8851], ["O", 0.9969, 0.4474, 0.7642], ["O", 0.8199, 0.9983, 0.6651], ["Ga", 0.88, 0.7862, 0.7817], ["Ga", 0.7841, 0.794, 0.8483], ["O", 0.4521, 0.534, 0.8442], ["Zn", 0.5804, 0.1847, 0.8875], ["O", 0.3816, 0.5122, 0.6689], ["Zn", 0.6289, 0.9376, 0.8933], ["Ga", 0.1642, 0.0053, 0.6419], ["Ga", 0.6466, 0.6442, 0.9432], ["O", 0.9052, 0.1392, 0.7493], ["O", 0.0767, 0.2637, 0.8014], ["Ga", 0.8618, 0.2853, 0.7481], ["Ga", 0.9926, 0.2002, 0.8358], ["O", 0.6894, 0.3088, 0.9609], ["Ga", 0.9644, 0.0893, 0.7825], ["Ga", 0.6879, 0.0111, 0.8339], ["Zn", 0.4841, 0.8268, 0.9472], ["Ga", 0.8047, 0.964, 0.7303], ["Ga", 0.7879, 0.4836, 0.8512], ["O", 0.3062, 0.6745, 0.7222], ["O", 0.8255, 0.4279, 0.8176], ["O", 0.5011, 0.9951, 0.6221], ["O", 0.3648, 0.1735, 0.964], ["O", 0.7937, 0.2908, 0.7133], ["O", 0.4926, 0.8786, 0.669], ["Ga", 0.52, 0.503, 0.6926], ["Ga", 0.8404, 0.3238, 0.6753], ["Ga", 0.5088, 0.1532, 0.9481], ["O", 0.6357, 0.9422, 0.7177], ["Ga", 0.4847, 0.6429, 0.6405], ["Ga", 0.1461, 0.0096, 0.8538], ["Ga", 0.0513, 0.8975, 0.7037], ["O", 0.7413, 0.7462, 0.8107], ["O", 0.2055, 0.0634, 0.7163], ["O", 0.5552, 0.4146, 0.7245], ["Zn", 0.1412, 0.4803, 0.6442], ["Ga", 0.3779, 0.65, 0.8366], ["O", 0.6239, 0.6166, 0.9064], ["Ga", 0.1698, 0.9028, 0.7978], ["Ga", 0.414, 0.0177, 0.8322], ["O", 0.8825, 0.8819, 0.71], ["Ga", 0.1486, 0.6637, 0.9466], ["O", 0.1824, 0.1627, 0.6649], ["O", 0.1729, 0.3344, 0.6244], ["O", 0.5623, 0.6456, 0.7214], ["O", 0.2741, 0.6674, 0.8649], ["O", 0.4768, 0.9993, 0.8665], ["O", 0.291, 0.8415, 0.8199], ["O", 0.9625, 0.5879, 0.868], ["Zn", 0.5055, 0.1682, 0.6403], ["Ga", 0.0216, 0.1682, 0.9465], ["Ga", 0.5435, 0.4831, 0.8795], ["O", 0.9449, 0.8134, 0.9112], ["O", 0.5476, 0.3588, 0.8068], ["O", 0.8761, 0.1952, 0.9607], ["O", 0.0188, 0.841, 0.6657], ["O", 0.6682, 0.1576, 0.6654], ["Ga", 0.7171, 0.5071, 0.6452], ["O", 0.2018, 0.9084, 0.8777], ["Ga", 0.6167, 0.5598, 0.7498], ["O", 0.267, 0.0565, 0.824], ["O", 0.9978, 0.5054, 0.9626], ["Zn", 0.6195, 0.2846, 0.7294], ["Ga", 0.6707, 0.9931, 0.6431], ["O", 0.2831, 0.6078, 0.8022], ["Ga", 0.0121, 0.6703, 0.6448], ["O", 0.5323, 0.8232, 0.8192], ["O", 0.8528, 0.6579, 0.6237], ["O", 0.6481, 0.3466, 0.6235], ["Ga", 0.3558, 0.7938, 0.7886], ["Ga", 0.8873, 0.2272, 0.8914], ["Ga", 0.4901, 0.7601, 0.7283], ["O", 0.9694, 0.853, 0.8538], ["O", 0.4965, 0.8138, 0.7652], ["O", 0.1756, 0.686, 0.6655], ["O", 0.9379, 0.395, 0.9095], ["O", 0.8268, 0.1353, 0.6219], ["O", 0.9988, 0.9999, 0.9617], ["Ga", 0.0916, 0.5376, 0.8821], ["Ga", 0.1916, 0.7043, 0.7027], ["O", 0.1165, 0.159, 0.8565], ["Ga", 0.5713, 0.527, 0.8163], ["O", 0.6272, 0.3633, 0.8709], ["O", 0.4599, 0.3211, 0.6722], ["O", 0.6314, 0.7924, 0.9602], ["O", 0.6665, 0.6176, 0.6669], ["Ga", 0.6139, 0.7792, 0.788], ["O", 0.7049, 0.5981, 0.852], ["O", 0.699, 0.2649, 0.765], ["O", 0.4696, 0.1004, 0.713], ["O", 0.5111, 0.4854, 0.961], ["O", 0.7101, 0.8977, 0.8623], ["O", 0.3057, 0.679, 0.9627], ["O", 0.7714, 0.8665, 0.7639], ["O", 0.5292, 0.5817, 0.7813], ["O", 0.0274, 0.5348, 0.6222], ["O", 0.8483, 0.0394, 0.8139], ["O", 0.7947, 0.6151, 0.7621], ["Ga", 0.0171, 0.7625, 0.8838], ["O", 0.4713, 0.203, 0.9157], ["O", 0.3403, 0.6766, 0.6249], ["O", 0.3264, 0.013, 0.6628], ["O", 0.6327, 0.813, 0.6251], ["O", 0.1504, 0.686, 0.9088], ["O", 0.9965, 0.3135, 0.6655], ["O", 0.5067, 0.001, 0.9633], ["O", 0.8565, 0.4986, 0.6668], ["Ga", 0.325, 0.8355, 0.8849], ["Zn", 0.1326, 0.4464, 0.7883], ["Ga", 0.982, 0.8341, 0.947], ["O", 0.332, 0.1742, 0.6216], ["O", 0.0195, 0.0221, 0.6231], ["Ga", 0.5697, 0.0315, 0.6942], ["Ga", 0.3328, 0.1497, 0.6884], ["Ga", 0.8583, 0.3438, 0.9444], ["Zn", 0.2975, 0.9777, 0.7359], ["Zn", 0.3887, 0.3203, 0.9365], ["O", 0.1161, 0.7906, 0.7206], ["O", 0.1255, 0.8086, 0.9621], ["O", 0.0058, 0.7353, 0.7977], ["O", 0.0398, 0.9725, 0.7817], ["Ga", 0.9805, 0.1499, 0.6467], ["O", 0.4796, 0.4893, 0.6216], ["Ga", 0.6609, 0.2867, 0.8017], ["O", 0.092, 0.379, 0.8681], ["O", 0.8178, 0.6866, 0.9622], ["Zn", 0.9159, 0.5482, 0.7827]]}, "definitions": "The barrier for holes is the channel's valence edge less the insulator's, and that for electrons is the insulator's conduction edge less the channel's. By our own rule, the glass's valence edge passes over one filled level for every 20 anions, which in oxides usually puts it 0.2 to 0.7 eV under the highest, and with nitrogen can put it further. Its conduction edge passes over up to as many empty levels that are spread over fewer than ten atoms.", "run_times": ["r²SCAN and HSE06 on the channel's crystal (4 atoms): 11 s on 16 vCPUs (Intel Xeon).", "melt, quench and vibrations of the glass with PET-MAD, 6 runs (132 atoms): 1,485 to 2,927 s each on 4 vCPUs (AMD EPYC, Intel Xeon).", "r²SCAN relaxation of the glass in the DFT code, 6 runs (132 atoms): 307 to 552 s each on 16 vCPUs (Intel Xeon).", "levels of the glass in the DFT code, once with HSE06 and twice with dielectric-dependent PBE0, 6 runs (132 atoms): 483 to 1,425 s each on 16 vCPUs (AMD EPYC, Intel Xeon).", "melt and quench of the insulator on the channel with PET-MAD, 10 runs (309 atoms): 1,252 to 4,178 s each on 16 vCPUs (AMD EPYC, Intel Xeon).", "r²SCAN relaxation of the stack in the DFT code, 10 runs (399 atoms): 304 to 793 s each on 16 vCPUs (AMD EPYC, Intel Xeon)."]}